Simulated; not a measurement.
{"formula": "LiInPaSe3", "space_group": "P2_1/m", "property": "orbital make-up of the electronic states", "method": {"name": "r²SCAN+rVV10, with Löwdin's projections of the states", "program": "our DFT code", "known_error": "In our tests on 61 crystals, our DFT code and VASP agreed within 0.05 eV on a centre and 1 point on a share nine times in ten, but another choice of orbitals often changes a share by 10 to 60% of itself, and typically moves a centre by 0.1 eV, or by 0.3 for an early metal's d and 0.7 for a metal's p."}, "notes": ["Our DFT code projects the states on free atoms' orbitals, made orthogonal by Löwdin's method, and our own script averages over energy, so counts and shares are approximate.", "A shell's centre is the mean energy of the middle 80% of its filled states, over all its element's atoms, and its marks are the means around their 10% and 90% points. Its count includes its share of the bonds, so a formally empty shell has one too.", "Energies are from the valence-band top, and states are counted down to −12 eV, or −17 for In 5s, In 5p, Pa 6d and Se 4p. A shell may have gaps between its marks, so its centre is a mean and needn't be a level. Weight in a distant band can pull a mark far out, and the centre too.", "In reality the 5f states of Pa are much changed by spin–orbit coupling and by correlation, which are left out, so their figures are only a rough guide.", "The shares of the highest filled and the lowest empty state are means over any states that are degenerate with them. Those within 0.3 eV can differ, since a flatter band nearby can outweigh that state.", "The rest of the states lies in shells that aren't named, such as most elements' outer s, or in no orbital, as between the atoms. Most metals' empty p shells aren't projected on, so their neighbours' counts and shares take in part of that weight.", "The d shell of Pa is wide enough to take in part of the neighbours' states, so its weight in the filled states can be too high.", "These states are calculated without spin–orbit coupling, which would split In 5p and Se 4p.", "The remaining notes are on the crystal's structure and ground state.", "Few compounds of Pa have been made, so a missing competing phase is likelier than usual.", "A partly filled 5f shell has several states in r²SCAN, and a calculation can end in one that is up to 0.1 eV per atom above the lowest, with another gap and another ranking of the magnetic orders.", "r²SCAN puts the filled 5f levels of protactinium too high and the empty ones too low, so the real gap may be much wider than r²SCAN's.", "With spin–orbit coupling a gap in r²SCAN+rVV10 is usually too narrow, so it needn't be nearer the real one than the gap without.", "r²SCAN+rVV10 can choose the wrong magnetic order, or give one to a crystal that really has none."], "caution": "The crystal's structure or ground state is in some doubt; see the notes after the results.", "values": {"filled_shells": {"In 5s": {"electrons_per_atom": 1.9, "centre_eV": -3.63, "lower_mark_eV": -5.7, "upper_mark_eV": -1.3}, "In 5p": {"electrons_per_atom": 0.9, "centre_eV": null, "lower_mark_eV": null, "upper_mark_eV": -2.4}, "Pa 6d": {"electrons_per_atom": 2.4, "centre_eV": null, "lower_mark_eV": null, "upper_mark_eV": -2.2}, "Pa 5f": {"electrons_per_atom": 1.8, "centre_eV": -0.98, "lower_mark_eV": -3.1, "upper_mark_eV": 0.0}, "Se 4p": {"electrons_per_atom": 4.5, "centre_eV": -3.03, "lower_mark_eV": -4.6, "upper_mark_eV": -1.9}}, "shares_within_0.3_eV_of_the_valence_band_top_percent": {"Pa 5f": 97, "Se 4p": 1, "Pa 6d": 1}, "shares_within_0.3_eV_of_the_conduction_band_bottom_percent": {"Pa 5f": 77, "Pa 6d": 13, "In 5p": 4, "Se 4p": 3, "the rest": 3}, "shares_of_the_highest_filled_state_percent": {"Pa 5f": 98, "Pa 6d": 1, "Se 4p": 1}, "shares_of_the_lowest_empty_state_percent": {"Pa 5f": 76, "Pa 6d": 14, "In 5p": 6, "Se 4p": 2, "the rest": 2}}, "structure": {"cell": {"a": 8.871, "b": 4.239, "c": 9.153, "beta": 102.85}, "sites": [["Li", "2e", 0.0782, 0.25, 0.0926], ["In", "2e", 0.1928, 0.25, 0.749], ["Pa", "2e", 0.6752, 0.25, 0.6612], ["Se", "2e", 0.1233, 0.25, 0.3792], ["Se", "2e", 0.551, 0.25, 0.3358], ["Se", "2e", 0.791, 0.25, 0.9695]], "relaxed_in": "r²SCAN+rVV10", "starting_structure": "a calculated one from the Alexandria database"}, "ground_state": {"method": "r²SCAN+rVV10", "program": "our DFT code", "energy_above_hull_meV_per_atom": 96, "magnetic_order": "antiferromagnetic"}, "notes_on_the_results": {"notes": ["Part of In 5p lies far down, among the s bands, which pull its lower mark down to −13.0 eV, and can pull its centre too, which comes out at −4.64 eV, so neither is given as a value.", "Part of Pa 6d lies far down, among the s bands, which pull its lower mark down to −13.2 eV, and can pull its centre too, which comes out at −4.66 eV, so neither is given as a value.", "The remaining notes are on the crystal's structure and ground state.", "The ground state's moments on protactinium are the spins alone, without the orbital moments that spin–orbit coupling brings. The real moments on protactinium, and their order, may be quite different, or they may vanish.", "The ground state's band edges weren't searched for again with spin–orbit coupling, so its gap with that may be too wide."]}, "run_times": {"this_property": ["Our DFT code, r²SCAN+rVV10 single point with density of states (24 atoms, 4×4×4 k-mesh, 7×7×7 k-mesh for the density of states, spin-polarised): 7.0 min on 16 vCPUs (Intel Xeon)."]}}